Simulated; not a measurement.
{"formula": "La2Pt4AgGa3", "space_group": "P-4m2", "property": "orbital make-up of the electronic states", "method": {"name": "r²SCAN, with Löwdin's projections of the states", "program": "our DFT code", "known_error": "In our tests on 61 crystals, our DFT code and VASP agreed within 0.05 eV on a centre and 1 point on a share nine times in ten, but another choice of orbitals often changes a share by 10 to 60% of itself, and typically moves a centre by 0.1 eV, or by 0.3 for an early metal's d and 0.7 for a metal's p."}, "notes": ["Our DFT code projects the states on free atoms' orbitals, made orthogonal by Löwdin's method, and our own script averages over energy, so counts and shares are approximate.", "A shell's centre is the mean energy of the middle 80% of its filled states, over all its element's atoms, and its marks are the means around their 10% and 90% points. Its count includes its share of the bonds, so a formally empty shell has one too.", "Energies are from the Fermi level, and states are counted down to −12 eV, or −17 for La 5d, Ga 4s and Ga 4p. A shell may have gaps between its marks, so its centre is a mean and needn't be a level. Weight in a distant band can pull a mark far out, and the centre too.", "Densities of states are of both spins, and are converged to about 5%, except beside narrow peaks and in dips. Those at the Fermi level are averaged over about 0.1 eV, so beside a steep edge they take in its tail.", "The rest of the states lies in shells that aren't named, such as most elements' outer s, or in no orbital, as between the atoms. Most metals' empty p shells aren't projected on, so their neighbours' counts and shares take in part of that weight.", "The d shell of La is wide enough to take in part of the neighbours' states, so its weight in the filled states and at the Fermi level can be too high.", "The f shell of La is empty in the free atom, so its count is mixed in from other states, and its weight in the filled states and at the Fermi level depends much on the projection.", "These states are calculated without spin–orbit coupling, which would split Pt 5d."], "values": {"filled_shells": {"La 5d": {"electrons_per_atom": 2.0, "centre_eV": -3.01, "lower_mark_eV": -6.8, "upper_mark_eV": -0.4}, "La 4f": {"electrons_per_atom": 0.2, "centre_eV": -2.27, "lower_mark_eV": -4.8, "upper_mark_eV": -0.3}, "Pt 5d": {"electrons_per_atom": 9.0, "centre_eV": -3.6, "lower_mark_eV": -5.4, "upper_mark_eV": -2.2}, "Ag 4d": {"electrons_per_atom": 9.8, "centre_eV": -5.13, "lower_mark_eV": -5.9, "upper_mark_eV": -2.9}, "Ga 4s": {"electrons_per_atom": 1.2, "centre_eV": -6.86, "lower_mark_eV": -8.8, "upper_mark_eV": -1.6}, "Ga 4p": {"electrons_per_atom": 2.2, "centre_eV": -3.39, "lower_mark_eV": -6.1, "upper_mark_eV": -0.5}}, "states_at_the_fermi_level_per_eV_per_atom": 0.39, "mean_states_per_eV_per_atom_in_ranges_from_the_fermi_level": {"−1.5 to 0 eV": 0.36, "−0.3 to 0 eV": 0.39, "0 to 0.3 eV": 0.52, "0 to 1.5 eV": 0.58}, "shares_at_the_fermi_level_percent": {"Ga 4p": 30, "La 5d": 27, "Pt 5d": 20, "Ga 4s": 5, "La 4f": 4, "Ag 4d": 1, "the rest": 13}, "states_at_the_fermi_level_per_eV_per_atom_of_its_element": {"La 5d": 0.53, "La 4f": 0.081, "Pt 5d": 0.2, "Ag 4d": 0.052, "Ga 4s": 0.059, "Ga 4p": 0.38}}, "structure": {"cell": {"a": 4.167, "c": 11.368}, "sites": [["La", "2g", 0, 0.5, 0.252], ["Pt", "1a", 0, 0, 0], ["Pt", "1b", 0.5, 0.5, 0], ["Pt", "2g", 0, 0.5, 0.6545], ["Ag", "1c", 0.5, 0.5, 0.5], ["Ga", "1d", 0, 0, 0.5], ["Ga", "2g", 0, 0.5, 0.8745]], "relaxed_in": "r²SCAN", "starting_structure": "a calculated one from the Alexandria database"}, "ground_state": {"method": "r²SCAN", "program": "our DFT code", "energy_above_hull_meV_per_atom": 33, "magnetic_order": "none"}, "notes_on_the_results": {"notes": ["Within 1.5 eV of the Fermi level the density of states, per eV and atom and averaged over about 0.1 eV, is highest (0.76) at +0.60 eV. Within 1.5 eV of the Fermi level it is lowest (0.25) at −1.20 eV."]}, "run_times": {"this_property": ["Our DFT code, r²SCAN single point with density of states (10 atoms, 243 k-points, 1,536-point k-mesh for the density of states): 47 s on 16 vCPUs (Intel Xeon)."]}}